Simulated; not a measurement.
{"property": "how strain changes a point defect's energies", "host": "germanium", "formula": "Ge", "defect": "Ga on a site of Ge paired with S on a site of Ge", "symbol": "Ga_Ge–S_Ge", "method": "Plane-wave PAW DFT, in a supercell of 256 sites with one k-point away from Γ, Gaussian smearing of 0.01 eV and no symmetry, at 0 K and without vibrations, dispersion or spin–orbit coupling. Each charge starts from its own lowest site, structure and spin, which a search of many sites, rebonded shapes and random moves had found in r²SCAN and HSE06, without strain and with an older build. HSE06 relaxed the atoms to 0.005 eV/Å without strain, and to 0.01 at each strain of the series. DD-r²SCAN and r²SCAN each moved the atoms again, without strain. Each method has its own lattice and elastic constants, and its cutoff's middle is 390 eV in HSE06, 450 eV in DD-r²SCAN and 450 eV in r²SCAN. DD-r²SCAN is a dielectric-dependent global hybrid on r²SCAN, whose 5.8% of exact exchange is the inverse of r²SCAN's optical permittivity. Each relaxed cell was searched for lower electronic states, with an open shell's net spin held. A strained one starts from the unstrained structure and magnetic order, so another form may come lower under strain. Dipoles come from the stress less the perfect supercell's, averaged over the defect's own symmetry. Charged formation energies have Kumagai and Oba's correction, with r²SCAN's static permittivity and its slope in the strain. Their dipoles take the band edge's own slope, in place of the program's estimated offset.", "known_error": "Against measurements, and as a share of their mean size, HSE06 missed the volumes of 12 dopants in Si, Ge, GaAs and diamond by 20% on average, the pressure shifts of 16 levels in Si, Ge, GaAs and InP by 19%, and the traceless dipoles of 6 defects in Si and diamond by 26%, with every clear sign right. Most of those levels' shifts are largely the band's own. No other host was checked, and so no oxide or nitride.", "definitions": "Strain and stress are positive in tension. The conventional cell's a lies along x and its b in the plane of x and y, and tensors are listed as xx, yy, zz, yz, xz and xy. The elastic dipole is minus the formation energy's slope in the strain, with the atoms' chemical potentials fixed. The relaxation volume is that energy's slope in the pressure, where 1 Å³ is 6.24 meV/GPa. It's the crystal's change of volume at a fixed number of sites. An atom's listed neighbours are only its nearest, and may leave out bonds that are over about a tenth longer. A charged defect's values depend on where its electrons go, and have the Fermi level tied to the valence band's top unless they name the conduction band. Where a strain splits either edge, dipoles and slopes take its mean, while the series takes the highest valence state and the lowest conduction one. Germanium's gap and conduction edge are taken at L, as in the real crystal, though a method can put Γ lower. Under biaxial strain the crystal is a film on the named plane with a free face, and under uniaxial stress a bar along the named direction with free sides, both by linear elasticity. Slopes are for the printed orientation under each equivalent plane or direction. The series takes at each sign the one that lowers the energy most, as if the defect could turn. Each charge is oriented and turned by itself, so the difference of two charges' printed slopes needn't be a level's.", "notes": ["In this host relaxation volumes, and the slopes that follow from them, depend on the supercell's size. In r²SCAN a larger supercell changed 9 of 13 tested states' relaxation volumes in this host by 12 to 36%."], "host_crystal": {"space_group": "Fd-3m", "a_b_c_Å": {"HSE06": [5.686, 5.686, 5.686], "DD-r²SCAN": [5.667, 5.667, 5.667], "r²SCAN": [5.676, 5.676, 5.676]}, "volume_per_atom_Å3": {"HSE06": 22.98, "DD-r²SCAN": 22.75, "r²SCAN": 22.86}, "bulk_modulus_GPa": {"HSE06": 72, "DD-r²SCAN": 74, "r²SCAN": 72}, "elastic_constants_in_HSE06_GPa": {"C11": 128, "C12": 44, "C44": 68}, "band_gap_eV": {"HSE06": 0.74, "DD-r²SCAN": 0.67, "r²SCAN": 0.43}, "gap_under_pressure_meV_per_GPa": {"HSE06": 50.6, "DD-r²SCAN": 48.3, "r²SCAN": 46.5}, "dipole_to_add_per_unit_charge_for_the_conduction_band_in_HSE06_eV": [3.7, 3.7, 3.7, 0.0, 0.0, 0.0]}, "states": [{"charge": 1, "net_spin_μB": 0, "structure_in_HSE06": {"point_group_within_0.04_Å": "3m", "in_words": "One S has 3 Ge at 2.49 Å and 1 Ga at 2.60 Å, and lies on a site of Ge, which in the perfect crystal has 4 neighbours at a mean 2.46 Å. One Ga has 3 Ge at 2.44 Å and 1 S at 2.60 Å, and lies on a site of Ge, which in the perfect crystal has 4 neighbours at a mean 2.46 Å.", "nearest_atoms_Å": ["S 0.75 0.75 0.75", "Ga -0.75 -0.75 -0.75", "Ge 0.74 -2.12 -2.12", "Ge -2.12 0.74 -2.12", "Ge -2.12 -2.12 0.74", "Ge 2.16 -0.73 2.16", "Ge -0.73 2.16 2.16", "Ge 2.16 2.17 -0.73"]}, "Bader_charges_and_volumes_in_HSE06": "S -0.87 e and 26.9 Å³; Ga +0.53 e and 19.1 Å³", "elastic_dipole_eV": {"HSE06": [0.7, 0.7, 0.7, -0.1, -0.1, -0.1], "DD-r²SCAN": [0.7, 0.7, 0.7, -0.1, -0.1, -0.1], "r²SCAN": [0.8, 0.8, 0.8, -0.1, -0.1, -0.1]}, "relaxation_volume_Å3": {"HSE06": 1.5, "DD-r²SCAN": 1.6, "r²SCAN": 1.8}, "relaxation_volume_with_the_Fermi_level_at_the_conduction_band_Å3": {"HSE06": 9.7, "DD-r²SCAN": 9.4, "r²SCAN": 9.2}, "slopes_of_the_formation_energy": {"meV_per_%_of_biaxial_strain": {"(0 0 1), (0 1 0), (1 0 0)": {"HSE06": -9, "DD-r²SCAN": -10, "r²SCAN": -10}}, "meV_per_%_of_strain_under_uniaxial_stress": {"[1 1 0], [0 1 1], [1 0 1]": {"HSE06": -4, "DD-r²SCAN": -4, "r²SCAN": -4}, "[1 -1 0], [1 0 -1], [0 1 -1]": {"HSE06": -5, "DD-r²SCAN": -6, "r²SCAN": -6}}}}, {"charge": 0, "net_spin_μB": 1, "structure_in_HSE06": {"point_group_within_0.04_Å": "3m", "in_words": "One S has 3 Ge at 2.50 to 2.51 Å and 1 Ga at 2.54 Å, and lies on a site of Ge, which in the perfect crystal has 4 neighbours at a mean 2.46 Å. One Ga has 3 Ge at 2.45 Å and 1 S at 2.54 Å, and lies on a site of Ge, which in the perfect crystal has 4 neighbours at a mean 2.46 Å.", "nearest_atoms_Å": ["S -0.73 -0.73 0.73", "Ga 0.73 0.73 -0.73", "Ge 2.13 -0.72 -2.13", "Ge -0.72 2.13 -2.13", "Ge 2.13 2.13 0.72", "Ge -2.14 -2.14 -0.79", "Ge 0.78 -2.14 2.14", "Ge -2.14 0.78 2.14"]}, "Bader_charges_and_volumes_in_HSE06": "S -0.83 e and 26.6 Å³; Ga +0.54 e and 18.9 Å³", "elastic_dipole_eV": {"HSE06": [2.1, 2.1, 2.1, 1.5, 1.5, -1.5], "DD-r²SCAN": [2.1, 2.1, 2.1, 1.6, 1.6, -1.6], "r²SCAN": [2.2, 2.2, 2.2, 1.6, 1.6, -1.6]}, "relaxation_volume_Å3": {"HSE06": 4.6, "DD-r²SCAN": 4.5, "r²SCAN": 5.0}, "slopes_of_the_formation_energy": {"meV_per_%_of_biaxial_strain": {"(0 0 1), (0 1 0), (1 0 0)": {"HSE06": -27, "DD-r²SCAN": -27, "r²SCAN": -29}}, "meV_per_%_of_strain_under_uniaxial_stress": {"[1 1 0], [1 0 -1], [0 1 -1]": {"HSE06": 3, "DD-r²SCAN": 3, "r²SCAN": 2}, "[1 -1 0], [0 1 1], [1 0 1]": {"HSE06": -29, "DD-r²SCAN": -30, "r²SCAN": -30}}}}, {"charge": -1, "net_spin_μB": 0, "structure_in_HSE06": {"point_group_within_0.04_Å": "m", "in_words": "One S has 2 Ge at 2.34 Å and 1 Ga at 2.45 Å, and lies 1.02 Å from a site of Ge, which in the perfect crystal has 4 neighbours at a mean 2.46 Å. One Ga has 3 Ge at 2.43 to 2.45 Å and 1 S at 2.45 Å, and lies on a site of Ge, which in the perfect crystal has 4 neighbours at a mean 2.46 Å.", "nearest_atoms_Å": ["S -0.46 -1.03 0.46", "Ga 0.46 1.03 -0.46", "Ge -2.42 -1.92 -0.47", "Ge 0.47 -1.92 2.42", "Ge 1.86 -0.40 -1.86", "Ge -1.07 2.43 -1.77", "Ge 1.77 2.43 1.07"]}, "Bader_charges_and_volumes_in_HSE06": "S -0.92 e and 25.1 Å³; Ga +0.57 e and 18.4 Å³", "elastic_dipole_eV": {"HSE06": [0.9, 2.3, 0.9, 4.5, -3.6, -4.5], "DD-r²SCAN": [1.1, 2.4, 1.1, 4.6, -3.9, -4.6], "r²SCAN": [1.2, 2.4, 1.2, 4.5, -3.8, -4.5]}, "relaxation_volume_Å3": {"HSE06": 2.9, "DD-r²SCAN": 3.3, "r²SCAN": 3.6}, "relaxation_volume_with_the_Fermi_level_at_the_conduction_band_Å3": {"HSE06": -5.2, "DD-r²SCAN": -4.4, "r²SCAN": -3.8}, "slopes_of_the_formation_energy": {"meV_per_%_of_biaxial_strain": {"(0 0 1), (1 0 0)": {"HSE06": -25, "DD-r²SCAN": -27, "r²SCAN": -28}, "(0 1 0)": {"HSE06": -1, "DD-r²SCAN": -6, "r²SCAN": -7}}, "meV_per_%_of_strain_under_uniaxial_stress": {"[1 1 0], [0 1 -1]": {"HSE06": 33, "DD-r²SCAN": 34, "r²SCAN": 32}, "[1 -1 0], [0 1 1]": {"HSE06": -58, "DD-r²SCAN": -60, "r²SCAN": -60}, "[1 0 -1]": {"HSE06": -38, "DD-r²SCAN": -42, "r²SCAN": -42}, "[1 0 1]": {"HSE06": 37, "DD-r²SCAN": 37, "r²SCAN": 35}}}}], "levels": [{"transition": "(+1/0)", "above_the_valence_band_eV": {"HSE06": 0.51, "DD-r²SCAN": 0.4}, "growth_of_its_distance_from_the_valence_band_meV_per_GPa": {"HSE06": 19, "DD-r²SCAN": 18, "r²SCAN": 20}, "growth_of_its_distance_from_the_conduction_band_meV_per_GPa": {"HSE06": 32, "DD-r²SCAN": 30, "r²SCAN": 27}}, {"transition": "(0/-1)", "notes": ["In r²SCAN it lies outside the gap."], "above_the_valence_band_eV": {"HSE06": 0.69, "DD-r²SCAN": 0.64, "r²SCAN": 0.55}, "growth_of_its_distance_from_the_valence_band_meV_per_GPa": {"HSE06": -10, "DD-r²SCAN": -8, "r²SCAN": -8}, "growth_of_its_distance_from_the_conduction_band_meV_per_GPa": {"HSE06": 61, "DD-r²SCAN": 56, "r²SCAN": 55}}], "agreement_of_the_methods": "Each of the defect's volumes and slopes has 3 methods. Of the 17 that aren't close to zero, they agree on every sign, and their range is a median 10% of the largest size. They agree on the order of the charges' volumes. With r²SCAN in a supercell of 440 sites with its own shape and k-point, the relaxation volume of the charge +1 is 1.5 Å³ against 1.8, which differs by 1% of the host's volume per atom. Its dipole's components change by up to 0.1 eV and its principal values by 0.1, of at most 0.9. With r²SCAN in a supercell of 440 sites with its own shape and k-point, the relaxation volume of the charge 0 is 3.2 Å³ against 5.0, which differs by 8% of the host's volume per atom. Its dipole's components change by up to 4.0 eV and its principal values by 5.2, of at most 3.8, so its shape and the slopes that follow from it aren't settled. With r²SCAN in a supercell of 440 sites with its own shape and k-point, the relaxation volume of the charge -1 is 2.3 Å³ against 3.6, which differs by 6% of the host's volume per atom. Its dipole's components change by up to 0.7 eV and its principal values by 0.7, of at most 10.2.", "series_in_HSE06": {"hydrostatic_pressure": {"volume_change_%": [-1.5, 0.0, 1.5], "pressure_GPa": [1.13, 0.0, -1.04], "band_gap_eV": [0.796, 0.74, 0.686], "charge_+1": {"change_in_formation_energy_meV": [9, 0, -11], "the_same_at_the_conduction_band_meV": [65, 0, -66], "mean_distance_from_S_to_its_3_nearest_Ge_Å": [2.474, 2.486, 2.5], "mean_distance_from_Ga_to_its_3_nearest_Ge_Å": [2.431, 2.443, 2.454]}, "charge_0": {"change_in_formation_energy_meV": [29, 0, -33], "mean_distance_from_S_to_its_3_nearest_Ge_Å": [2.492, 2.505, 2.517], "mean_distance_from_Ga_to_its_3_nearest_Ge_Å": [2.434, 2.446, 2.457]}, "charge_-1": {"change_in_formation_energy_meV": [16, 0, -23], "mean_distance_from_S_to_its_2_nearest_Ge_Å": [2.335, 2.343, 2.353], "mean_distance_from_Ga_to_its_3_nearest_Ge_Å": [2.432, 2.443, 2.454]}, "(+1/0)_above_the_valence_band_eV": [0.527, 0.508, 0.486], "(0/-1)_above_the_valence_band_eV": [0.673, 0.685, 0.695], "notes": ["At +1.5%, (0/-1) lies in the conduction band, so the charge -1 isn't stable in the gap there, though the supercell holds it."]}, "biaxial_strain_on_(0 0 1)_unless_another_is_named": {"strain_%": [-2.0, -1.0, 0.0, 1.0, 2.0], "stress_GPa": [-3.05, -1.47, 0.0, 1.36, 2.62], "volume_change_per_unit_strain": 1.3, "band_gap_eV": [0.715, 0.735, 0.74, 0.598, 0.45], "rise_of_the_valence_top_beyond_its_mean_slope_meV": [101, 48, 0, 91, 179], "what_spin–orbit_coupling_would_add_to_that_rise_meV": [1, 0, 0, -35, -54], "charge_+1": {"change_in_formation_energy_meV": [102, 53, 0, 78, 145], "the_same_at_the_conduction_band_meV": [76, 47, 0, -64, -145], "mean_distance_from_S_to_its_3_nearest_Ge_Å": [2.463, 2.475, 2.486, 2.499, 2.51], "mean_distance_from_Ga_to_its_3_nearest_Ge_Å": [2.423, 2.433, 2.443, 2.453, 2.462]}, "charge_0": {"change_in_formation_energy_meV": [9, 18, 0, -35, -85], "mean_distance_from_S_to_its_3_nearest_Ge_Å": [2.496, 2.495, 2.505, 2.515, 2.524], "mean_distance_from_Ga_to_its_3_nearest_Ge_Å": [2.428, 2.436, 2.446, 2.456, 2.466]}, "charge_-1": {"plane": ["(0 1 0)", "(0 1 0)", null, "(0 0 1)", "(0 0 1)"], "change_in_formation_energy_meV": [-141, -57, 0, -125, -267], "mean_distance_from_S_to_its_2_nearest_Ge_Å": [2.317, 2.33, 2.343, 2.347, 2.351], "mean_distance_from_Ga_to_its_3_nearest_Ge_Å": [2.427, 2.434, 2.443, 2.454, 2.464]}, "(+1/0)_above_the_valence_band_eV": [0.414, 0.472, 0.508, 0.394, 0.277], "(0/-1)_above_the_valence_band_eV": [0.536, 0.611, 0.685, 0.595, 0.504], "notes": ["At +2%, (0/-1) lies in the conduction band, so the charge -1 isn't stable in the gap there, though the supercell holds it."]}, "uniaxial_stress_along_[1 1 0]_unless_another_is_named": {"strain_%": [-1.0, 0.0, 1.0], "stress_GPa": [-1.42, 0.0, 1.35], "volume_change_per_unit_strain": 0.64, "band_gap_eV": [0.639, 0.74, 0.616], "rise_of_the_valence_top_beyond_its_mean_slope_meV": [68, 0, 44], "what_spin–orbit_coupling_would_add_to_that_rise_meV": [-27, 0, -12], "charge_+1": {"direction": ["[1 1 0]", null, "[1 -1 0]"], "change_in_formation_energy_meV": [69, 0, 37], "the_same_at_the_conduction_band_meV": [-32, 0, -88], "mean_distance_from_S_to_its_3_nearest_Ge_Å": [2.484, 2.486, 2.497], "mean_distance_from_Ga_to_its_3_nearest_Ge_Å": [2.44, 2.443, 2.45]}, "charge_0": {"direction": ["[1 1 0]", null, "[1 -1 0]"], "change_in_formation_energy_meV": [-10, 0, -41], "mean_distance_from_S_to_its_3_nearest_Ge_Å": [2.502, 2.505, 2.512], "mean_distance_from_Ga_to_its_3_nearest_Ge_Å": [2.443, 2.446, 2.453]}, "charge_-1": {"direction": ["[1 0 1]", null, "[1 -1 0]"], "change_in_formation_energy_meV": [-108, 0, -107], "mean_distance_from_S_to_its_2_nearest_Ge_Å": [2.333, 2.343, 2.344], "mean_distance_from_Ga_to_its_3_nearest_Ge_Å": [2.436, 2.443, 2.45]}, "(+1/0)_above_the_valence_band_eV": [0.428, 0.508, 0.43], "(0/-1)_above_the_valence_band_eV": [0.587, 0.685, 0.619], "notes": ["At +1%, (0/-1) lies in the conduction band, so the charge -1 isn't stable in the gap there, though the supercell holds it."]}}, "run_times": ["HSE06 relaxation and search for lower states of the perfect supercell, in the DFT code (256 atoms): 84 s on one H200.", "HSE06 relaxation and search for lower states, in the DFT code, 3 runs (256 atoms): 93 to 141 s each on one H100.", "HSE06 relaxations and searches for lower states under strain of the perfect supercell, in the DFT code, 6 runs (256 atoms): 146 to 286 s each on one H200.", "HSE06 relaxations and searches for lower states under strain, in the DFT code, 3 runs (256 atoms): 690 to 768 s each on one H100.", "DD-r²SCAN relaxation and search for lower states of the perfect supercell, in the DFT code (256 atoms): 108 s on one H200.", "DD-r²SCAN relaxation and search for lower states, in the DFT code, 3 runs (256 atoms): 113 to 151 s each on one H100.", "r²SCAN relaxation and search for lower states of the perfect supercell, in the DFT code, 2 runs (256 to 440 atoms): 252 to 864 s each on 32 vCPUs (AMD EPYC).", "r²SCAN relaxation and search for lower states, in the DFT code, 6 runs (256 to 440 atoms): 495 to 6,406 s each on 32 vCPUs (AMD EPYC, AMD EPYC 9755, Intel Xeon 6975P-C).", "r²SCAN relaxation and search for lower states, in the DFT code, in which at least one calculation stopped for want of memory, 3 runs (440 atoms): 798 to 4,083 s each on 32 vCPUs (Intel Xeon 6975P-C)."]}